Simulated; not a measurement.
{"formula": "Ag3Au5", "space_group": "Cmmm", "property": "plasma frequency and Fermi velocity", "method": {"name": "r²SCAN", "program": "The DFT code and BoltzTraP2 26.3.1", "known_error": "In our tests on 28 metals, its plasma frequencies missed the measured ones by 13% in the median and were mostly too high, most of all in the magnets Fe and FeSn, at 1.7 and 2.6 times the measured."}, "notes": ["BoltzTraP2 interpolated the bands from 4368 irreducible k-points. The sums over the Fermi surface are at 300 K, without spin–orbit coupling. The plasma frequency is Drude's, unscreened. All electrons are taken to have one mean free path λ, which isn't calculated. Correlations that make electrons heavier are left out."], "values": {"plasma_frequency_eV": 7.77, "rms_fermi_velocity_1e5_m_per_s": 12.4, "resistivity_times_mean_free_path_1e-16_ohm_m2": 10.6, "lowest_plasma_frequency_eV": 7.54, "highest_plasma_frequency_eV": 8.02, "resistivity_times_mean_free_path_along_best_axis_1e-16_ohm_m2": 10.0, "resistivity_times_mean_free_path_along_worst_axis_1e-16_ohm_m2": 11.0}, "structure": {"cell": {"a": 8.173, "b": 8.263, "c": 4.121}, "sites": [["Ag", "2a", 0, 0, 0], ["Ag", "4h", 0.2491, 0, 0.5], ["Au", "2b", 0.5, 0, 0], ["Au", "4e", 0.25, 0.25, 0], ["Au", "4j", 0, 0.2492, 0.5]], "relaxed_in": "r²SCAN", "starting_structure": "a calculated one from the Alexandria database"}, "ground_state": {"method": "r²SCAN", "program": "dft", "energy_above_hull_meV_per_atom": 1, "magnetic_order": "none"}, "notes_on_the_results": {"notes": ["The plasma frequency is 8.02 eV along a, 7.75 along b and 7.54 along c, with a root mean square of 7.77. On their own k-mesh, these sums have 0.26 states per eV and atom at the Fermi level.", "The resistivity times λ is 10.0 × 10⁻¹⁶ Ω m² along a, 10.8 along b and 11.0 along c, with a harmonic mean of 10.6."]}, "run_times": {"this_property": ["r²SCAN single point with band energies (8 atoms, 300 k-points, bands at 97 k-points): 20 s on 4 vCPUs (AMD EPYC).", "r²SCAN single point with band energies, 13 runs (8 atoms, 300 k-points): from 9 s (bands at 240 k-points) to 18 s (bands at 873 k-points) on 16 vCPUs (AMD EPYC), summing to 3.4 min.", "BoltzTraP2, band interpolation and Boltzmann transport, 4 runs (8 atoms, 6 bands): from 11 s (625 irreducible k-points) to 30 s (1,655 irreducible k-points) on 4 vCPUs (AMD EPYC), summing to 71 s.", "BoltzTraP2, band interpolation and Boltzmann transport (8 atoms, 6 bands, 4,368 irreducible k-points): 76 s on 32 vCPUs (Intel Xeon).", "Together these used 1.7 vCPU-hours."]}}